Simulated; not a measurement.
{"formula": "La4GeAs2", "space_group": "I-42d", "property": "electric field gradients and quadrupole couplings", "method": {"name": "r²SCAN+rVV10", "program": "dft", "known_error": "In our tests on 74 crystals, 83 quadrupole couplings of various elements lay typically 10% from the measured ones, and within 25% four times in five, though small ones can be far off."}, "notes": ["The gradients are for atoms at rest. Vzz is the tensor's principal value of largest size. A coupling is the size of eQVzz/h, for the isotope's tabulated quadrupole moment Q (Stone, IAEA, INDC(NDS)-0833, 2021)."], "caution": "Some of these results are doubtful; see the notes after them.", "structure": {"cell": {"a": 9.233, "c": 9.234}, "sites": [["La", "16e", 0.0659, 0.1813, 0.307], ["Ge", "4a", 0, 0, 0], ["As", "8d", 0.3742, 0.25, 0.125]], "relaxed_in": "r²SCAN+rVV10", "starting_structure": "a calculated one from the Alexandria database"}, "values": {"sites": {"La": {"Vzz_1e21_V_per_m2": -6.74, "asymmetry": 0.36, "isotope": "139La", "quadrupole_coupling_size_MHz": 33.6, "highest_NQR_line_MHz": 7.1}, "Ge": {"Vzz_1e21_V_per_m2": 2.57, "asymmetry": 0.0, "isotope": "73Ge", "quadrupole_coupling_size_MHz": 12.2, "highest_NQR_line_MHz": 2.03}, "As": {"Vzz_1e21_V_per_m2": 5.58, "asymmetry": 0.22, "Vzz_axis": "at right angles to c", "isotope": "75As", "quadrupole_coupling_size_MHz": 41.9, "highest_NQR_line_MHz": 21.1}}}, "ground_state": {"method": "r²SCAN+rVV10", "program": "dft", "energy_above_hull_meV_per_atom": 14, "magnetic_order": "none"}, "notes_on_the_results": {"notes": ["By Löwdin's projections, As's p orbital along the axis of Vzz holds 1.28 electrons, and the two across it 1.29 each on average. These counts move charge from anions to cations, so they compare only between sites with like neighbours, and to about 0.03 electron. In our tests an imbalance of under 0.2 electron followed the gradient poorly.", "At La and Ge, a coarser mesh of k-points may change the gradient by up to a quarter, or by 0.04 × 10²¹ V/m² where it is small."]}, "run_times": {"this_property": ["r²SCAN+rVV10 single point with electric field gradients, 2 runs (14 atoms): 22 s (256 k-points) and 33 s (8×8×8 k-mesh) on 16 vCPUs (AMD EPYC).", "r²SCAN+rVV10 single point (14 atoms, 256 k-points): 33 s on 16 vCPUs (AMD EPYC).", "Together these used 23 vCPU-minutes."]}}